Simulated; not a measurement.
{"formula": "Rb2LiPdF6", "space_group": "I4/mmm", "property": "refractive index and optical absorption", "method": {"name": "r²SCAN by independent particles, moved to HSE06's gap, without excitons, local fields, phonons or spin–orbit coupling", "program": "dft", "known_error": "We have no test on magnets, and in our tests on 54 other crystals with direct gaps over 1.2 eV, it missed the refractive index measured below the gap by 3% on average."}, "notes": ["The onsets share the error of HSE06's gap. In our one test on a magnet of a 4d or 5d metal HSE06's gap was about 2 eV wider than the measured one, and in 44 magnetic insulators of 3d metals it missed by 0.7 eV on average.", "The remaining notes are on the crystal's structure and ground state.", "r²SCAN can choose the wrong magnetic order, or give one to a crystal that really has none."], "caution": "Some of these results are doubtful; see the notes after them.", "values": {"refractive_index_at_long_wavelengths": 1.62, "electronic_permittivity": 2.62, "refractive_index_at_589_nm": 1.65, "refractive_index_at_589_nm_by_polarisation": {"across c": 1.66, "along c": 1.63}, "birefringence_at_long_wavelengths": 0.035, "birefringence_at_589_nm": 0.033, "abbe_number": 18, "onset_of_direct_absorption_at_1_per_μm_eV": 2.86, "onset_above_band_gap_eV": 0.05, "onset_of_direct_absorption_at_10_per_μm_eV": 5.35, "direct_absorption_at_589_nm_per_μm": 0, "efficiency_of_an_ideal_solar_cell_0.5_μm_thick_by_direct_absorption_percent": 4.4}, "structure": {"cell": {"a": 5.852, "c": 8.336}, "sites": [["Rb", "4d", 0, 0.5, 0.25], ["Li", "2a", 0, 0, 0], ["Pd", "2b", 0, 0, 0.5], ["F", "4e", 0, 0, 0.236], ["F", "8h", 0.262, 0.262, 0]], "relaxed_in": "r²SCAN", "starting_structure": "a calculated one from the Alexandria database"}, "ground_state": {"method": "r²SCAN", "program": "dft", "energy_above_hull_meV_per_atom": 13, "magnetic_order": "antiferromagnetic"}, "notes_on_the_results": {"notes": ["Every transition is moved up by 1.70 eV, which makes the least direct gap 2.85 eV, as in HSE06. The band gap in HSE06 is 2.82 eV, and without phonons nothing is absorbed between the two.", "The transition across r²SCAN's least direct gap is forbidden or nearly so: its Kane energy 2|p|²/m is under 0.01 eV. No transition at that point up to 3.0 eV higher has a mean Kane energy of 1 eV.", "Some polarisation reaches 1 per μm at 2.85 eV, but from 3.12 to 3.29 eV none does, and only at 3.42 eV do they all. In between, the strongest absorption falls back to 0.00 per μm, at 3.20 eV.", "Up to 10 eV, the mean ε₂, smoothed by 0.1 eV, has peaks of 0.39 at 3.0 eV, 0.29 at 3.5 eV, 3.5 at 6.0 eV and 3.4 at 7.2 eV.", "Sunlight (AM1.5G) offers 3.0 mA/cm² above the band gap of 2.82 eV, of which a film 500 nm thick on a mirror, with no reflection at its front, absorbs 1.9. With only the radiative loss of a perfect absorber with that gap, a film's efficiency would be 4.4%. That is as uncertain as the absorption near the edge.", "The shift exceeds the gap that it corrects, so the strength of the absorption near the edge is uncertain. Where that absorption is strong, the index is uncertain too, even at long wavelengths. In a magnet one shift for all transitions is crude, and those within an ion's own shell, which colour many such crystals, are missing.", "The order of its spins splits polarisations that the given structure makes alike, so the spread of the onsets is unsure, and the birefringence may owe something to that order.", "A weaker band lies below the main absorption, and the onset at 1 per μm may be either's.", "The remaining notes are on the crystal's structure and ground state.", "Without a U, the gap in r²SCAN of a compound with moments on an open d shell can be several times too narrow."]}, "run_times": {"this_property": ["HSE06 single point (20 atoms, 32 k-points, spin-polarised): 28 s on 16 vCPUs (Intel Xeon).", "r²SCAN single point with independent-particle optics (20 atoms, 192 k-points, 96-point k-mesh for the optics, 152 bands, k·p interpolation between the k-points, spin-polarised): 70 s on 16 vCPUs (Intel Xeon).", "r²SCAN single point with independent-particle optics (20 atoms, 192 k-points, 1 k-point for the optics, 37 empty bands, spin-polarised): 41 s on 16 vCPUs (Intel Xeon).", "Together these used 37 vCPU-minutes."]}}